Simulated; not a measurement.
{"formula": "BaCaCuF7", "space_group": "P2_1/c", "property": "band gap and magnetic moments under pressure", "method": {"name": "r²SCAN, from cells of slightly less and more volume with the shape and atoms relaxed, at 0 K", "program": "dft", "known_error": "In our tests of r²SCAN on nine mostly stiff crystals without moments, the gap's dE/d ln V was on average 1.0 eV from the measured one and its dE/dP 7 meV per GPa, though a soft crystal's error per GPa can be many times that, and those tests say nothing of a magnet's slopes."}, "notes": ["The remaining notes are on the crystal's structure and ground state.", "r²SCAN can choose the wrong magnetic order, or give one to a crystal that really has none."], "caution": "Some of these results are doubtful; see the notes after them.", "values": {"gap_slope_with_pressure_meV_per_GPa": -18.4, "gap_slope_with_log_volume_eV": 1.09, "least_direct_gap_slope_with_log_volume_eV": 0.69, "log_moment_slope_with_log_volume": 0.04, "hydrostatic_bulk_modulus_GPa": 59.0}, "structure": {"cell": {"a": 5.482, "b": 10.864, "c": 9.375, "beta": 92.11}, "sites": [["Ba", "4e", 0.2319, 0.1527, 0.4809], ["Ca", "4e", 0.225, 0.5769, 0.3621], ["Cu", "4e", 0.3085, 0.655, 0.6974], ["F", "4e", 0.0305, 0.7321, 0.7739], ["F", "4e", 0.1124, 0.5268, 0.1438], ["F", "4e", 0.1424, 0.5214, 0.6087], ["F", "4e", 0.2294, 0.7406, 0.5275], ["F", "4e", 0.3995, 0.5562, 0.8534], ["F", "4e", 0.4134, 0.1048, 0.9055], ["F", "4e", 0.5036, 0.7126, 0.2718]], "relaxed_in": "r²SCAN", "starting_structure": "a calculated one from the Alexandria database"}, "ground_state": {"method": "r²SCAN", "program": "dft", "energy_above_hull_meV_per_atom": 16, "band_gap_eV": 1.89, "magnetic_order": "antiferromagnetic"}, "notes_on_the_results": {"notes": ["With 2% less and more volume (steps of 0.02 in ln V), and the shape and atoms relaxed, in the same magnetic order, the pressure changes by +1.25 and −1.11 GPa, which is a bulk modulus of 59.0 GPa. Each 1% of volume changes a by 0.48%, b by 0.23% and c by 0.29%, and the angles too.", "The r²SCAN gap changes by −21 meV when squeezed and by +23 meV when stretched, so dE/d ln V is 1.09 eV and dE/dP is −18.4 meV per GPa.", "The least direct gap changes by −13 meV when squeezed and by +14 meV when stretched, so its dE/d ln V is 0.69 eV and its dE/dP is −11.6 meV per GPa.", "The integral of the spin density's size, which is 0.21 μB per atom, changes by −0.08% when squeezed and by +0.08% when stretched, so d ln m/d ln V is 0.04.", "A slope of under 1 eV in the volume is within the method's error, so even its sign is unsure.", "The remaining notes are on the crystal's structure and ground state.", "Without a U, the gap in r²SCAN of a compound with moments on an open d shell can be several times too narrow."]}, "run_times": {"this_property": ["r²SCAN relaxation in a fixed cell, 7 runs (40 atoms, 72 k-points, spin-polarised): from 46 s (1 step) to 6.0 min (4 steps) on 16 vCPUs, summing to 27 min.", "r²SCAN single point with band energies, 3 runs (40 atoms, 72 k-points, spin-polarised): from 1.7 min to 4.1 min (both of those: bands at 74 k-points) on 16 vCPUs, summing to 8.2 min.", "Together these used 9.5 vCPU-hours."]}}